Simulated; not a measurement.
{"material": "CoAl(110) on Al₂O₃(0001) (corundum structure)", "family": "metal films on oxides and halides", "design": {"metal": "CoAl(110)", "substrate": "Al2O3(0001)"}, "interface": "CoAl(110) on Al₂O₃(0001) (corundum structure)", "metal_structure": "caesium chloride", "model": "A clean film on a clean face, at 0 K. It is strained to a common cell with at least six of its atoms to a layer, and never to a smaller one or a multiple of that, even where the two lattices match, so it usually meets the face at many different sites. The work of adhesion is the work to part them, or twice the metal's surface energy if that is less. The contact angle follows from it by the Young–Dupré equation.", "method": "r²SCAN+rVV10 with PAW at 450 eV, in the DFT code. The learned potential PET-MAD searched for the face's reconstruction and the film's placing, and DFT relaxed the lowest that it found, with the ceramic's lower half held and the film's outer layers rigid. There is no dipole correction. Each material's crystal and surface energy, and an insulator's band edges, were calculated once beforehand, and aren't among this design's timed runs.", "check_against_measurements": {"summary": "The work of adhesion was compared with published wetting, mostly read at second hand (Harding 1970, Ogino 1973, Li 1992, Gladkikh 2015, and others). Nearly all is of liquid drops, whose works were divided by 0.78, the median ratio of the liquids' measured tensions to the calculated surface energies. On 46 pairs, changes were 0.73 J/m² off, against 0.84 for predicting none, but changes of substrate alone were no better than predicting none, and Fe, Co and Ni on silica came out about 1 J/m² too low. So the least change is supported only for a change of metal. A single contact angle, fitted to all pairs, does better, at 0.60. Pairs that reacted in the laboratory were left out, though some are allowed here, such as Ti on MgO. The angle was not scored, and the height and the barrier are unchecked. Three pairs that were found later, on Y₂O₃ and BaTiO₃, were missed by 0.4 to 0.6 J/m², and leave those figures nearly as they are. Only 16 of the listed crystals were compared, so the rest are unchecked, as are films of Sb, Bi and compounds.", "properties": {"work of adhesion": {"bar": "missed, with an error in a change of 0.73 J/m² where at most 0.45 was allowed, and 73% of signs right where 80% were needed", "least_change_taken_as_resolved": "0.8 J/m²"}}, "failed": {"a work of adhesion's change between two substrates": "an error in a change of 0.68 J/m², against a bar of 0.45 and 0.60 for predicting no change"}}, "warnings": ["The film is perfectly ordered, and none of its elements is let gather at a face. Its contact angle is only formal."], "work_of_adhesion_J_per_m2": 1.46, "work_to_part_J_per_m2": 1.46, "work_to_part_before_sides_relax_J_per_m2": 2.32, "work_to_part_by_PET_MAD_J_per_m2": 1.11, "given_back_as_sides_relax_J_per_m2": {"film": 0.25, "ceramic": 0.61}, "contact_angle_degrees": 117, "metal_surface_energy_J_per_m2": 2.67, "ceramic_surface_energy_mean_of_both_faces_J_per_m2": 2.13, "first_layer_above_highest_ceramic_atom_angstrom": 1.98, "first_layer_to_nearest_ceramic_atom": {"Al–Al": {"least_angstrom": 2.71, "mean_angstrom": 2.84, "film_atoms": 7, "film_atoms_near_the_least": 7, "near_means_within_angstrom": 0.35}, "Al–O": {"least_angstrom": 2.07, "mean_angstrom": 2.42, "film_atoms": 7, "film_atoms_near_the_least": 3, "near_means_within_angstrom": 0.35}, "Co–Al": {"least_angstrom": 2.28, "mean_angstrom": 2.56, "film_atoms": 7, "film_atoms_near_the_least": 5, "near_means_within_angstrom": 0.35}, "Co–O": {"least_angstrom": 2.42, "mean_angstrom": 2.94, "film_atoms": 7, "film_atoms_near_the_least": 2, "near_means_within_angstrom": 0.35}}, "in_the_top_angstrom_of_a_cell_of_the_bare_face": "1 Al and 3 O", "area_angstrom2": 78.2, "film_principal_strains": [0.054, -0.0557], "angle_as_laid_between_film_shortest_in_plane_bond_and_face_shortest_repeat_degrees": 0.0, "k_mesh": [5, 2, 1], "electron_barrier_with_HSE06_edges_eV": 5.03, "ceramic_HSE06_gap_on_its_mesh_eV": 8.16, "barrier_range_over_the_middle_atoms_eV": 0.45, "barrier_definition": "The bulk's HSE06 conduction edge, lined up on the electrostatic potential at the slab's middle atoms, less the slab's r²SCAN+rVV10 Fermi level. The range is the span of those atoms' line-ups. That span is between single sites of a thin, relaxed slab, and isn't the mean's error. In 173 test designs the innermost atoms alone moved the mean by at most about 0.25 eV.", "bulk_HSE06_and_r2SCAN_edges_seconds_on_16_CPUs": 27, "crystals": ["CoAl is indexed in Pm-3m, with a = 2.818 Å, as DFT relaxed it. It started from the Materials Project's entry mp-284, which PET-MAD relaxed first."], "structure_relaxed_by_PET_MAD": {"cell_angstrom": [[4.752, 0.0, 0.0], [0.0, 16.462, 0.0], [0.0, 0.0, 26.228]], "elements": ["Al", "Al", "Al", "Al", "O", "O", "O", "O", "O", "O", "O", "O", "O", "O", "O", "O", "Al", "Al", "Al", "Al", "Al", "Al", "Al", "Al", "O", "O", "O", "O", "O", "O", "O", "O", "O", "O", "O", "O", "Al", "Al", "Al", "Al", "Al", "Al", "Al", "Al", "O", "O", "O", "O", "O", "O", "O", "O", "O", "O", "O", "O", "Al", "Al", "Al", "Al", "Al", "Al", "Al", "Al", "O", "O", "O", "O", "O", "O", "O", "O", "O", "O", "O", "O", "Al", "Al", "Al", "Al", "Al", "Al", "Al", "Al", "Al", "Al", "Al", "Co", "Co", "Co", "Co", "Co", "Co", "Co", "Al", "Al", "Al", "Al", "Al", "Al", "Al", "Co", "Co", "Co", "Co", "Co", "Co", "Co", "Al", "Al", "Al", "Al", "Al", "Al", "Al", "Co", "Co", "Co", "Co", "Co", "Co", "Co", "Al", "Al", "Al", "Al", "Al", "Al", "Al", "Co", "Co", "Co", "Co", "Co", "Co", "Co"], "positions_angstrom": [[4.75, 2.741, 5.5], [2.374, 6.857, 5.5], [4.75, 10.972, 5.5], [2.374, 15.088, 5.5], [3.876, 1.307, 5.658], [1.5, 5.422, 5.658], [3.876, 9.538, 5.658], [1.5, 13.653, 5.658], [1.678, 2.702, 5.659], [4.054, 6.817, 5.659], [1.678, 10.933, 5.659], [4.054, 15.048, 5.659], [1.569, 0.101, 5.658], [3.945, 4.216, 5.658], [1.569, 8.332, 5.658], [3.945, 12.447, 5.658], [4.75, 16.46, 6.536], [2.374, 4.114, 6.536], [4.75, 8.229, 6.536], [2.374, 12.344, 6.536], [2.375, 1.37, 6.803], [4.751, 5.486, 6.803], [2.375, 9.601, 6.803], [4.751, 13.716, 6.803], [3.273, 16.457, 7.804], [0.897, 4.111, 7.804], [3.273, 8.226, 7.804], [0.897, 12.342, 7.804], [3.118, 2.836, 7.804], [0.742, 6.952, 7.804], [3.118, 11.067, 7.804], [0.742, 15.183, 7.804], [0.735, 1.281, 7.804], [3.111, 5.396, 7.804], [0.735, 9.512, 7.804], [3.111, 13.627, 7.804], [0.0, 2.744, 8.661], [2.376, 6.859, 8.661], [0.0, 10.974, 8.661], [2.376, 15.09, 8.661], [0.01, -0.013, 9.144], [2.378, 4.11, 9.165], [-0.012, 8.24, 9.158], [2.371, 12.343, 9.139], [1.468, 2.737, 10.028], [3.832, 6.876, 10.017], [1.46, 10.967, 9.974], [3.84, 15.076, 9.954], [4.038, 4.027, 9.998], [1.637, 8.125, 9.995], [4.004, 12.233, 9.981], [1.657, 16.392, 9.976], [4.05, 1.454, 10.009], [1.621, 5.567, 10.018], [3.97, 9.696, 10.013], [1.643, 13.815, 9.956], [2.413, 1.348, 10.962], [4.726, 5.496, 10.982], [2.329, 9.627, 10.961], [4.762, 13.714, 10.924], [4.766, 2.716, 11.268], [2.343, 6.864, 11.258], [4.711, 10.986, 11.257], [2.388, 15.069, 11.222], [0.902, 1.426, 12.304], [3.234, 5.561, 12.139], [0.835, 9.638, 12.07], [3.278, 13.759, 12.12], [3.089, 0.005, 12.138], [0.656, 4.109, 12.3], [2.992, 8.287, 12.263], [0.704, 12.389, 12.087], [3.16, 2.648, 12.062], [0.776, 6.749, 12.166], [3.162, 10.902, 12.25], [0.793, 15.004, 12.018], [4.748, 16.381, 12.691], [2.419, 4.103, 12.686], [4.738, 8.239, 12.691], [2.329, 12.406, 12.691], [2.825, 15.721, 14.633], [4.276, 29.892, 14.443], [1.422, 18.043, 14.308], [3.49, 22.676, 14.639], [4.978, 20.483, 14.369], [2.376, 25.138, 14.252], [5.597, 27.431, 14.711], [3.801, 18.118, 14.849], [5.216, 15.712, 14.905], [2.579, 20.345, 14.943], [4.702, 25.099, 14.947], [1.135, 22.876, 14.715], [3.239, 27.483, 14.615], [1.871, 29.802, 14.916], [4.537, 16.898, 16.742], [1.167, 14.528, 16.794], [3.205, 19.204, 16.823], [5.228, 23.881, 16.79], [1.837, 21.619, 16.718], [3.884, 26.319, 16.73], [2.524, 28.595, 16.734], [2.158, 16.888, 16.726], [3.544, 14.512, 16.738], [5.582, 19.243, 16.684], [2.849, 23.964, 16.699], [4.224, 21.563, 16.723], [1.526, 26.265, 16.739], [4.883, 28.646, 16.724], [2.86, 15.7, 18.735], [4.218, 29.81, 18.735], [1.502, 18.051, 18.735], [3.539, 22.754, 18.735], [4.896, 20.403, 18.735], [2.181, 25.106, 18.735], [5.575, 27.458, 18.735], [3.878, 18.051, 18.735], [5.236, 15.7, 18.735], [2.52, 20.403, 18.735], [4.557, 25.106, 18.735], [1.163, 22.754, 18.735], [3.199, 27.458, 18.735], [1.842, 29.81, 18.735], [4.557, 16.875, 20.728], [1.163, 14.524, 20.728], [3.199, 19.227, 20.728], [5.236, 23.93, 20.728], [1.842, 21.579, 20.728], [3.878, 26.282, 20.728], [2.52, 28.634, 20.728], [2.181, 16.875, 20.728], [3.539, 14.524, 20.728], [5.575, 19.227, 20.728], [2.86, 23.93, 20.728], [4.218, 21.579, 20.728], [1.502, 26.282, 20.728], [4.896, 28.634, 20.728]]}, "structure_relaxed_by_DFT": {"cell_angstrom": [[4.752, 0.0, 0.0], [0.0, 16.462, 0.0], [0.0, 0.0, 26.228]], "elements": ["Al", "Al", "Al", "Al", "O", "O", "O", "O", "O", "O", "O", "O", "O", "O", "O", "O", "Al", "Al", "Al", "Al", "Al", "Al", "Al", "Al", "O", "O", "O", "O", "O", "O", "O", "O", "O", "O", "O", "O", "Al", "Al", "Al", "Al", "Al", "Al", "Al", "Al", "O", "O", "O", "O", "O", "O", "O", "O", "O", "O", "O", "O", "Al", "Al", "Al", "Al", "Al", "Al", "Al", "Al", "O", "O", "O", "O", "O", "O", "O", "O", "O", "O", "O", "O", "Al", "Al", "Al", "Al", "Al", "Al", "Al", "Al", "Al", "Al", "Al", "Co", "Co", "Co", "Co", "Co", "Co", "Co", "Al", "Al", "Al", "Al", "Al", "Al", "Al", "Co", "Co", "Co", "Co", "Co", "Co", "Co", "Al", "Al", "Al", "Al", "Al", "Al", "Al", "Co", "Co", "Co", "Co", "Co", "Co", "Co", "Al", "Al", "Al", "Al", "Al", "Al", "Al", "Co", "Co", "Co", "Co", "Co", "Co", "Co"], "positions_angstrom": [[4.75, 2.741, 5.5], [2.374, 6.857, 5.5], [4.75, 10.972, 5.5], [2.374, 15.088, 5.5], [3.876, 1.307, 5.658], [1.5, 5.422, 5.658], [3.876, 9.538, 5.658], [1.5, 13.653, 5.658], [1.678, 2.702, 5.659], [4.054, 6.817, 5.659], [1.678, 10.933, 5.659], [4.054, 15.048, 5.659], [1.569, 0.101, 5.658], [3.945, 4.216, 5.658], [1.569, 8.332, 5.658], [3.945, 12.447, 5.658], [4.75, 16.46, 6.536], [2.374, 4.114, 6.536], [4.75, 8.229, 6.536], [2.374, 12.344, 6.536], [2.375, 1.37, 6.803], [4.751, 5.486, 6.803], [2.375, 9.601, 6.803], [4.751, 13.716, 6.803], [3.273, 16.457, 7.804], [0.897, 4.111, 7.804], [3.273, 8.226, 7.804], [0.897, 12.342, 7.804], [3.118, 2.836, 7.804], [0.742, 6.952, 7.804], [3.118, 11.067, 7.804], [0.742, 15.183, 7.804], [0.735, 1.281, 7.804], [3.111, 5.396, 7.804], [0.735, 9.512, 7.804], [3.111, 13.627, 7.804], [0.0, 2.744, 8.661], [2.376, 6.859, 8.661], [0.0, 10.974, 8.661], [2.376, 15.09, 8.661], [0.011, -0.014, 9.128], [2.38, 4.109, 9.146], [-0.009, 8.236, 9.136], [2.373, 12.343, 9.117], [1.472, 2.736, 10.028], [3.832, 6.875, 10.01], [1.461, 10.966, 9.966], [3.839, 15.074, 9.954], [4.04, 4.025, 9.998], [1.64, 8.123, 9.985], [4.004, 12.232, 9.977], [1.66, 16.39, 9.976], [4.053, 1.451, 10.004], [1.625, 5.563, 10.01], [3.975, 9.693, 10.002], [1.645, 13.81, 9.949], [2.417, 1.347, 10.955], [4.731, 5.498, 10.966], [2.334, 9.62, 10.939], [4.763, 13.71, 10.914], [4.77, 2.716, 11.256], [2.346, 6.859, 11.243], [4.72, 10.975, 11.237], [2.388, 15.066, 11.212], [0.9, 1.42, 12.302], [3.237, 5.558, 12.133], [0.841, 9.631, 12.056], [3.271, 13.748, 12.12], [3.096, -0.001, 12.137], [0.672, 4.112, 12.292], [3.002, 8.288, 12.25], [0.707, 12.38, 12.074], [3.172, 2.638, 12.052], [0.776, 6.754, 12.129], [3.162, 10.892, 12.21], [0.792, 14.993, 11.993], [4.759, 16.365, 12.671], [2.438, 4.093, 12.678], [4.75, 8.23, 12.676], [2.334, 12.379, 12.651], [2.838, 15.786, 14.612], [4.207, 29.908, 14.486], [1.375, 18.037, 14.312], [3.454, 22.65, 14.624], [5.008, 20.518, 14.331], [2.418, 25.148, 14.222], [5.582, 27.434, 14.703], [3.768, 18.185, 14.834], [5.224, 15.692, 14.901], [2.591, 20.322, 14.945], [4.734, 25.066, 14.946], [1.11, 22.908, 14.73], [3.215, 27.488, 14.624], [1.811, 29.86, 14.884], [4.533, 16.919, 16.728], [1.155, 14.541, 16.81], [3.196, 19.211, 16.84], [5.207, 23.88, 16.81], [1.832, 21.628, 16.706], [3.873, 26.327, 16.707], [2.505, 28.619, 16.711], [2.156, 16.91, 16.705], [3.526, 14.533, 16.714], [5.568, 19.255, 16.664], [2.831, 23.971, 16.68], [4.221, 21.578, 16.707], [1.518, 26.28, 16.72], [4.866, 28.656, 16.697], [2.849, 15.711, 18.729], [4.207, 29.821, 18.729], [1.492, 18.062, 18.729], [3.528, 22.766, 18.729], [4.886, 20.414, 18.729], [2.17, 25.117, 18.729], [5.565, 27.469, 18.729], [3.868, 18.062, 18.729], [5.226, 15.711, 18.729], [2.51, 20.414, 18.729], [4.547, 25.117, 18.729], [1.152, 22.766, 18.729], [3.189, 27.469, 18.729], [1.831, 29.821, 18.729], [4.547, 16.886, 20.722], [1.152, 14.535, 20.722], [3.189, 19.238, 20.722], [5.226, 23.942, 20.722], [1.831, 21.59, 20.722], [3.868, 26.293, 20.722], [2.51, 28.645, 20.722], [2.17, 16.886, 20.722], [3.528, 14.535, 20.722], [5.565, 19.238, 20.722], [2.849, 23.942, 20.722], [4.207, 21.59, 20.722], [1.492, 26.293, 20.722], [4.886, 28.645, 20.722]]}, "notes_on_the_results": {"warnings": ["The ceramic's top, from which the height is taken, is at its highest Al, and 0.40 Å above the bare face's. Of the atoms in its outer 1 Å, 4 of 4 Al have risen by 0.37 to 0.40 Å, 3 of 12 O have risen by 0.12 to 0.17 Å and 1 of 12 O has sunk by 0.14 Å. The rest have kept their heights within 0.1 Å."]}, "run_times": ["search of a film's placings with PET-MAD (136 atoms): 83 s on 16 vCPUs (AMD EPYC).", "r²SCAN+rVV10 relaxation of a slab, 5 runs (56 to 136 atoms): 34 to 169 s each on 16 vCPUs (AMD EPYC, Intel Xeon).", "r²SCAN+rVV10 levels of a slab (136 atoms): 75 s on 16 vCPUs (Intel Xeon)."]}